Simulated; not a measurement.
{"formula": "Na2SiO2(OH)2·5H2O", "space_group": "P2_1", "property": "spin–orbit splittings at the band edges", "method": {"name": "r²SCAN with spin–orbit coupling", "program": "dft", "known_error": "In our tests on 11 semiconductors with no atom heavier than tellurium, r²SCAN's split-off energies were typically 5% under the measured ones (in Carrier and Wei, arXiv:cond-mat/0403409), while its gaps are usually too narrow, and its spin splittings have had only one test against measurement (Sakano et al., arXiv:1205.3005)."}, "notes": ["The bands, and so the gap, were made self-consistent with spin–orbit coupling, with no atom moved.", "Coordinates of k are in the reciprocal axes of the conventional cell.", "The remaining notes are on the crystal's structure and ground state.", "The gap in r²SCAN+rVV10 is typically 20 to 30% too narrow, by our tests."], "structure": {"cell": {"a": 6.234, "b": 5.846, "c": 11.189, "beta": 101.89}, "sites": [["Na", "2a", 0.0754, 0, 0.1348], ["Na", "2a", 0.431, 0.0289, 0.3842], ["H", "2a", 0.0272, 0.2352, 0.6867], ["H", "2a", 0.0311, 0.4798, 0.6267], ["H", "2a", 0.0962, 0.4131, 0.2721], ["H", "2a", 0.1563, 0.7348, 0.498], ["H", "2a", 0.1876, 0.7992, 0.6366], ["H", "2a", 0.2912, 0.2797, 0.0075], ["H", "2a", 0.3038, 0.414, 0.2076], ["H", "2a", 0.3168, 0.6562, 0.9935], ["H", "2a", 0.3381, 0.1132, 0.6334], ["H", "2a", 0.4297, 0.5452, 0.3758], ["H", "2a", 0.4292, 0.5284, 0.8456], ["H", "2a", 0.462, 0.7873, 0.1605], ["Si", "2a", 0.2913, 0.9841, 0.8729], ["O", "2a", 0.067, 0.8708, 0.343], ["O", "2a", 0.166, 0.0088, 0.7329], ["O", "2a", 0.1856, 0.1815, 0.9531], ["O", "2a", 0.2011, 0.6707, 0.5801], ["O", "2a", 0.2285, 0.7265, 0.9163], ["O", "2a", 0.2438, 0.3479, 0.2755], ["O", "2a", 0.4486, 0.1426, 0.5841], ["O", "2a", 0.4543, 0.9496, 0.1835], ["O", "2a", 0.4457, 0.5133, 0.1023]], "relaxed_in": "r²SCAN+rVV10", "starting_structure": "a measured one from the Crystallography Open Database"}, "values": {"r²SCAN_gap_without_the_coupling_eV": 5.49, "r²SCAN_gap_with_the_coupling_eV": 5.49, "valence_top_at": "zone-boundary point k = (0.5, 0, 0)", "conduction_bottom_at": "Γ", "valence_spin_splitting_meV": 0, "valence_spin_splitting_coefficient_α_eV_Å": "under 0.05", "conduction_spin_splitting_meV": 0, "conduction_spin_splitting_coefficient_α_eV_Å": "under 0.05"}, "ground_state": {"method": "r²SCAN+rVV10", "program": "dft", "energy_above_hull_meV_per_atom": 0, "magnetic_order": "none"}, "notes_on_the_results": {"notes": ["Without the coupling, neither edge is a threefold level that lies clear of the other bands, so no split-off energy is given.", "Spins at the valence edge: the band's two branches lie within 1 meV of each other. Near the zone-boundary point k = (0.5, 0, 0) they have no splitting that is linear in k, or one with a coefficient under 0.05 eV Å. The fit gives about 0.007, which is too small to be resolved here.", "Spins at the conduction edge: the band's two branches lie within 1 meV of each other. Near Γ they have no splitting that is linear in k, or one with a coefficient under 0.05 eV Å.", "The remaining notes are on the crystal's structure and ground state.", "Its volume ends 6% smaller than in the measured structure from which it began. The calculation leaves out thermal and zero-point expansion."]}, "run_times": {"this_property": ["r²SCAN single point (48 atoms, 24 k-points): 24 s on 4 vCPUs (AMD EPYC).", "r²SCAN single point (48 atoms, 96 k-points): 17 s on 16 vCPUs (AMD EPYC).", "r²SCAN single point with band energies, 2 runs (48 atoms, 24 k-points): 15 s (bands at 20 k-points) and 31 s (bands at 72 k-points) on 16 vCPUs (AMD EPYC).", "r²SCAN+SOC single point with band energies (48 atoms, 24 k-points, with a search for the band edges over many further k-points): 2.6 min on 16 vCPUs (AMD EPYC).", "Together these used 60 vCPU-minutes."]}}